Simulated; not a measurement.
{"formula": "Ni0.75Mg0.25TiO3", "space_group": "R-3", "property": "random alloy", "of": {"alloy": "Ni1-xMgxTiO3", "x": 0.25}, "method": {"name": "r²SCAN+U (U = 2.4 eV on Ni and 1.4 eV on Ti) on a special quasirandom cell of 80 atoms, at 0 K and without the entropy of mixing; the gap is HSE06's without spin–orbit coupling, from that cell's highest filled level to its lowest empty one", "program": "The DFT code, and icet 4.0 for the arrangement", "known_error": "In our tests on 44 magnetic insulators of 3d metals, HSE06 missed the measured gap, mostly an edge of absorption, by 0.7 eV on average, and was usually too wide."}, "notes": ["The gap is that of one small arrangement, whose outermost levels may lie on a few atoms, so it can differ in a larger cell.", "In our tests two codes' mixing energies differed by up to 1.3 meV per atom, which here would be 0.03 eV in the interaction parameter.", "r²SCAN+U can choose the wrong magnetic order for an end member, or give one to a crystal that really has none.", "The cell holds only 4 Mg atoms, so it is a rough stand-in for a random alloy.", "The distances are means over each shared site's 6 nearest atoms.", "The formation energy is relative to hcp Mg, Ni's fitted energy, Ti's fitted energy and O₂'s fitted energy.", "Our list of phases has no other structure of this formula, so none was compared."], "values": {"band_gap_eV": 4.38, "mixing_energy_meV_per_atom": -0.9, "interaction_parameter_eV_per_shared_site": -0.025, "formation_energy_eV_per_atom": -2.676, "net_spin_moment_μB_per_atom": 0.0, "mean_sizes_of_spin_moments_in_atomic_spheres_μB": {"Ni": 1.69}, "density_g_per_cm3": 4.77, "volume_Å3_per_atom": 10.16, "volume_above_vegards_law_percent": 0.0, "mean_nearest_neighbour_distances_Å": {"Ni–O": 2.08, "Mg–O": 2.09}}, "structure": {"cell": {"a": 5.045, "c": 13.824}, "sites": [[{"Ni": 0.75, "Mg": 0.25}, "6c", 0, 0, 0.1486], ["Ti", "6c", 0, 0, 0.3559], ["O", "18f", 0.0168, 0.7024, 0.2534]], "relaxed_in": "r²SCAN+U", "starting_structure": "one between the relaxed NiTiO3 and MgTiO3, both begun in the structure of NiTiO3, which is a measured one from the Crystallography Open Database"}, "ground_state": {"method": "r²SCAN+U", "program": "dft", "energy_above_hull_meV_per_atom": 0}, "notes_on_the_results": {"notes": ["The cell's spins were started in the antiferromagnetic order that was found for NiTiO3. No other start was tried, so a lower state may exist, and a real alloy's spins may be disordered. The mixing energy is taken from each end member's own lowest state, which for MgTiO3 has no moments.", "The search for the arrangement kept half of the Mg atoms on the sites of each direction of spin, as a random alloy has them on average.", "The structure is the supercell's average, in NiTiO3's symmetry, and the atoms lie up to 0.05 Å from its sites. A learned potential took the relaxation's first steps, and DFT finished it."]}, "run_times": {"this_property": ["r²SCAN+U single point, 10 runs: from 5 s (10 atoms, 98 k-points, spin-polarised) to 11 s (10 atoms, 432 k-points) on 4 vCPUs, summing to 86 s.", "r²SCAN+U single point, 8 runs (spin-polarised): from 6 s (20 atoms, 64 k-points, light settings) to 7.5 min (80 atoms, 60 k-points) on 16 vCPUs, summing to 8.4 min.", "r²SCAN+U relaxation, 2 runs (10 atoms, 98 k-points): 9 s (6 steps) and 17 s (spin-polarised, 7 steps) on 4 vCPUs.", "r²SCAN+U relaxation (80 atoms, 3×3×3 k-mesh, spin-polarised, 5 steps): 4.2 min on 16 vCPUs (Intel Xeon).", "r²SCAN+U single point with band energies, 4 runs (spin-polarised): from 12 s (20 atoms, 256 k-points, bands at 46 k-points) to 15 min (80 atoms, 60 k-points, bands at 39 k-points) on 16 vCPUs, summing to 35 min.", "r²SCAN+U single point with band energies, 2 runs (20 atoms, 256 k-points, spin-polarised): 3 s (bands at 31 k-points) and 3 s (bands at 30 k-points) on one H100 GPU.", "r²SCAN+U single point with band energies, 3 runs (10 atoms, 432 k-points): from 11 s (bands at 30 k-points) to 14 s (bands at 62 k-points) on 4 vCPUs (AMD EPYC), summing to 39 s.", "The learned potential PET-MAD, first guess at the structure, which DFT may not use (10 atoms): 17 s on 4 vCPUs (AMD EPYC).", "The learned potential PET-OMat, relaxations of the shaken end members, with the choice of their supercell (80 atoms): 30 s on 4 vCPUs (Intel Xeon).", "icet and the learned potential PET-OMat, search for a special quasirandom structure, and its relaxation to start DFT from, 2 runs (80 atoms): 37 to 40 s each on 4 vCPUs (AMD EPYC).", "HSE06 single point with band energies (80 atoms, 8 k-points, bands at 3 k-points, spin-polarised): 7.1 min on 32 vCPUs (Intel Xeon).", "Together these used 17 vCPU-hours and 6 s of an H100.", "Its runs, timed or not, include those on its pure end members."]}}